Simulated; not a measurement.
{"formula": "Au2PbBi", "space_group": "Amm2", "property": "Mössbauer parameters", "of": {"nucleus": "197Au"}, "method": {"name": "r²SCAN", "program": "dft", "known_error": "Those of linear gold(I) were 11 to 38% too small, and those of square-planar gold(III) up to 1.9 mm/s off, most of all where the measured one is near zero."}, "notes": ["Spin–orbit coupling is left out, which can move the gradients at and beside Au, Pb and Bi. In our tests it moved some heavy elements' by next to nothing, and Bi's in Bi₂Se₃ by over half.", "The line was fitted to shifts from −1.47 to +2.45 mm/s, so one outside that range may be further off."], "structure": {"cell": {"a": 4.219, "b": 4.167, "c": 11.066}, "sites": [["Au", "2a", 0, 0, 0], ["Au", "2b", 0.5, 0, 0.1809], ["Pb", "2a", 0, 0, 0.735], ["Bi", "2b", 0.5, 0, 0.4455]], "relaxed_in": "r²SCAN", "starting_structure": "a calculated one, made by putting other elements into a structure from the Materials Project or the Crystallography Open Database and relaxing it with the learned potential PET-OMat"}, "values": {"sites": {"Au1": {"isomer_shift_mm_per_s": null, "quadrupole_splitting_mm_per_s": -0.71, "Vzz_1e21_V_per_m2": -6.09, "asymmetry": 0.8, "Vzz_axis": "along a"}, "Au2": {"isomer_shift_mm_per_s": null, "quadrupole_splitting_mm_per_s": 1.1, "Vzz_1e21_V_per_m2": 10.1, "asymmetry": 0.4, "Vzz_axis": "along b"}}}, "ground_state": {"method": "r²SCAN", "program": "dft", "energy_above_hull_meV_per_atom": 19, "magnetic_order": "none"}, "notes_on_the_results": {"notes": ["The parameters are for atoms at rest. Velocities are for the γ ray of 77.3 keV. The splitting has the sign of eQVzz, for the ground level's tabulated quadrupole moment Q of +547 mb (Stone, IAEA, INDC(NDS)-0833, 2021). A site's number counts its element's sites in the structure's order.", "At Au1 the isomer shift comes out as +2.66 mm/s.", "At Au2 the isomer shift comes out as +3.01 mm/s.", "By Löwdin's projections in the DFT code, Au1's d orbitals hold 9.68 electrons, and dxy + dx²−y² − (dxz + dyz)/2 − dz² is +0.01, with z along the axis of Vzz; Au2's d orbitals hold 9.69 electrons, and dxy + dx²−y² − (dxz + dyz)/2 − dz² is −0.01, with z along the axis of Vzz. These counts move charge from anions to cations, so they compare only between sites with like neighbours, and to about 0.03 electron. A positive imbalance makes Vzz more positive, but uneven p orbitals, which aren't counted, often outweigh it.", "The isomer shift is against a source in Pt, from the density at the nucleus by a straight line that is fitted to the measured shifts of 12 sites. It misses those by nearly a fifth of their range, so the shift isn't given as a value.", "The remaining notes are on the crystal's structure and ground state.", "The crystal lies 19 meV per atom above another structure of this formula, one from OQMD in space group P-6m2."]}, "run_times": {"this_property": ["r²SCAN single point with electric field gradients (4 atoms, 10,200 k-points): 80 s on 16 vCPUs (Intel Xeon).", "r²SCAN single point with electric field gradients on a coarser k-mesh as a check (4 atoms, 4,200 k-points): 43 s on 4 vCPUs (Intel Xeon).", "r²SCAN single point (4 atoms, 2,160 k-points): 36 s on 4 vCPUs (AMD EPYC).", "Together these used 27 vCPU-minutes."]}}